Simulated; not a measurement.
{"formula": "LaHf2Ir2", "space_group": "I4/mmm", "property": "electric field gradients and quadrupole couplings", "method": {"name": "r²SCAN", "program": "dft", "known_error": "These runs use's own PAW data, which differ from the ground state's."}, "notes": ["The gradients are for atoms at rest. Vzz is the tensor's principal value of largest size. A coupling is the size of eQVzz/h, for the isotope's tabulated quadrupole moment Q (Stone, IAEA, INDC(NDS)-0833, 2021).", "Spin–orbit coupling is left out, which can move the gradients at and beside Hf and Ir. In our tests it moved some heavy elements' by next to nothing, and Bi's in Bi₂Se₃ by over half."], "caution": "Some of these results are doubtful; see the notes after them.", "values": {"sites": {"La": {"Vzz_1e21_V_per_m2": 7.09, "asymmetry": 0.0, "isotope": "139La", "quadrupole_coupling_size_MHz": 35.3, "highest_NQR_line_MHz": 7.57}, "Hf": {"Vzz_1e21_V_per_m2": 21.5, "asymmetry": 0.0, "isotope": "177Hf", "quadrupole_coupling_size_MHz": 1752, "highest_NQR_line_MHz": 375}, "Ir": {"Vzz_1e21_V_per_m2": -20.0, "asymmetry": 0.0, "Vzz_axis": "along c (towards a neighbouring Ir)", "isotope": "191Ir", "quadrupole_coupling_size_MHz": 394, "highest_NQR_line_MHz": 197}}}, "structure": {"cell": {"a": 4.508, "c": 11.029}, "sites": [["La", "2a", 0, 0, 0], ["Hf", "4d", 0, 0.5, 0.25], ["Ir", "4e", 0, 0, 0.3803]], "relaxed_in": "r²SCAN", "starting_structure": "a calculated one from the Open Quantum Materials Database"}, "ground_state": {"method": "r²SCAN", "program": "dft", "energy_above_hull_meV_per_atom": 0, "magnetic_order": "none"}, "notes_on_the_results": {"notes": ["By Löwdin's projections in the DFT code, Ir's d orbitals hold 7.99 electrons, and dxy + dx²−y² − (dxz + dyz)/2 − dz² is +0.02, with z along the axis of Vzz. These counts move charge from anions to cations, so they compare only between sites with like neighbours, and to about 0.03 electron. A positive imbalance makes Vzz more positive, but uneven p orbitals, which aren't counted, often outweigh it.", "The gradient at Ir is less sure than the known error says.", "At La and Hf, a coarser mesh of k-points may change the gradient by up to a quarter, or by 0.04 × 10²¹ V/m² where it is small."]}, "run_times": {"this_property": ["r²SCAN single point with electric field gradients (5 atoms, 3,888 k-points): 85 s on 4 vCPUs (Intel Xeon).", "r²SCAN single point with electric field gradients on a coarser k-mesh as a check (5 atoms, 1,600 k-points): 33 s on 4 vCPUs (Intel Xeon).", "r²SCAN single point (5 atoms, 864 k-points): 21 s on 4 vCPUs (AMD EPYC).", "Together these used 9.3 vCPU-minutes."]}}